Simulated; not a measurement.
{"formula": "RbCeSnSe3", "space_group": "P2_1/m", "property": "magnetic ordering temperature, exchange couplings and magnons", "method": {"name": "r²SCAN+rVV10 fit to collinear orders' energies, with a classical Monte Carlo", "program": "The DFT code and UppASD 6.0.2", "known_error": "Our tests had too few crystals with such spins to give its error."}, "notes": ["These values belong to the calculated collinear order, which may well not be the real one, and another order would have others.", "The couplings are from the energies of collinear orders, with the relaxed crystal held. 12 runs were made, in cells of up to 24 atoms. The k-meshes have 24 to 48 points.", "The Curie–Weiss temperature is much rougher than an ordering temperature, and can have the wrong sign where couplings compete.", "With the same couplings, quantum spins S would have mean-field and Curie–Weiss temperatures (S + 1)/S times as large as these classical ones.", "The remaining notes are on the crystal's structure and ground state.", "r²SCAN leaves the 4f electron of trivalent Ce at the Fermi level, which can make an insulator a metal. A partly filled 4f shell has several states in r²SCAN, and a calculation can end in one that is up to 0.1 eV per atom above the lowest.", "Beside the open 4f shell of trivalent Ce, Eu or Yb, the gap in r²SCAN+rVV10 usually opens at the 4f levels, and was 4 to 8 times too narrow in our tests on five oxides.", "r²SCAN+rVV10 can choose the wrong magnetic order, or give one to a crystal that really has none."], "caution": "Some of these results are doubtful; see the notes after them.", "values": {"curie_temperature_K": null}, "structure": {"cell": {"a": 8.817, "b": 4.269, "c": 11.447, "beta": 106.5}, "sites": [["Rb", "2e", 0.2346, 0.25, 0.2716], ["Ce", "2e", 0.6471, 0.25, 0.153], ["Sn", "2e", 0.1387, 0.25, 0.5597], ["Se", "2e", 0.1014, 0.25, 0.7804], ["Se", "2e", 0.5936, 0.25, 0.8884], ["Se", "2e", 0.6539, 0.25, 0.4181]], "relaxed_in": "r²SCAN+rVV10", "starting_structure": "a calculated one from the Alexandria database"}, "ground_state": {"method": "r²SCAN+rVV10", "program": "dft", "energy_above_hull_meV_per_atom": 44, "magnetic_order": "ferromagnetic", "kind_of_order_is_decided_in_this_method": false}, "notes_on_the_results": {"notes": ["Those differ slightly, which adds to the error of any difference between the runs, and can by itself fail a check.", "The fit is too poor for any of the figures below to be given as a value. Such a misfit comes from couplings of more than two spins, from orbitals that are filled differently in different orders, or from longer couplings than could be fitted.", "They are fitted to E = −Σ J e·e over pairs of unit vectors, so a positive J favours parallel spins. There are 4 couplings, out to 8.8 Å, which take in those of longer bonds. Of the couplings, 3 are too small to tell from none, and taken as none. The fit has no separate term for 2 bonds within that reach, the shortest at 7.41 Å, so their couplings are either missing or taken in by others. The model lacks a coupling between spins two steps apart along a row of neighbours, at 8.5 Å, which no order in a merely doubled cell can show. The fit misses the energies by 50 meV per spin, where those energies span 200 meV per spin. The spins are Ce 1.0 μB, by the orders' net moments. Spin–orbit coupling is left out, and the functional describes the f moments of Ce badly, so what follows may be far from the truth.", "The chief couplings in meV, each with the first atom's number of such neighbours: Ce–Ce +20.0 (2 at 8.24 Å).", "All of one atom's couplings add up to: Ce +39.9 meV.", "In the model this order is stable against every small turn, so no spiral, canting or other order lies lower.", "In a classical Monte Carlo (UppASD) it orders at 4.6 K, against 154 K in mean field. Its couplings of over a twentieth of the strongest join the spins only into chains. The Monte Carlo's figure then rests on what little holds the order together, and on the shape of the sample that was simulated, so it isn't given as a value. Whether and where the real crystal orders would also depend on quantum fluctuations and on the anisotropy, which is left out. The Curie–Weiss temperature is +154 K for these classical spins.", "Magnons, by UppASD's linear spin-wave theory without anisotropy: their band is 160 meV wide, and the long waves depend too much on distant couplings to be settled.", "The remaining notes are on the crystal's structure and ground state.", "The magnetic order is undecided, since the lowest states are too close to rank with confidence."]}, "run_times": {"this_property": ["r²SCAN+rVV10 single point, 11 runs (spin-polarised): from 37 s (24 atoms, 24 k-points) to 4.9 min (12 atoms, 48 k-points) on 16 vCPUs, summing to 25 min.", "r²SCAN+rVV10 single point (24 atoms, 24 k-points, spin-polarised): 34 s on 16 vCPUs (Intel Xeon).", "UppASD, classical Heisenberg Monte Carlo temperature scan with the model's ground state and spin waves (2 spins and 2 couplings per cell, supercells of some thousands of spins): 22 s on 16 vCPUs (Intel Xeon).", "Together these used 6.9 vCPU-hours."]}}